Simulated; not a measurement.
{"formula": "Fe3NiP8", "space_group": "P2/m", "property": "magnetocrystalline anisotropy and orbital moments", "method": {"name": "r²SCAN with spin–orbit coupling, in the projected form, by second variation, summed by tetrahedra", "program": "dft", "known_error": "On 20 ferromagnetic metals in our tests, given their measured structures and orders, it had the measured easy direction for 16 and the anisotropy constant within a factor of two for 10, but another order can reverse its sign. r²SCAN has no unique form for spins that can tilt. On 60 random magnets with small cells, in the DFT code but with smearing, older PAW data and coarser k-meshes, the spin–orbit part in its multicollinear form, which we trust less, differed from the projected form's by a median of 21%, and had the other sign for 6. In the projected form, second variation came within 10% of self-consistent runs for 56 of the 58 of those that had both."}, "notes": ["The anisotropy is for 0 K, and includes the dipolar energy. We haven't tested the orbital moments against measurements.", "The remaining notes are on the crystal's structure and ground state.", "r²SCAN puts the magnetic metals Cr, Fe and Co too low in energy beside many of their compounds, so one that has been made can seem unstable, most of all where that element is among its competing phases.", "r²SCAN can give a metal moments that are too large, or that the real one lacks, and can choose the wrong order."], "caution": "The crystal's structure or ground state is in some doubt; see the notes after the results.", "structure": {"cell": {"a": 4.891, "b": 2.81, "c": 11.228, "beta": 89.96}, "sites": [["Fe", "1a", 0, 0, 0], ["Fe", "2n", 0.5, 0.5, 0.7488], ["Ni", "1c", 0, 0, 0.5], ["P", "2m", 0.1743, 0, 0.6894], ["P", "2m", 0.1767, 0, 0.1842], ["P", "2n", 0.327, 0.5, 0.9346], ["P", "2n", 0.3323, 0.5, 0.4331]], "relaxed_in": "r²SCAN", "starting_structure": "a guess, made by putting other elements into another crystal's structure, and relaxing or resizing it with learned potentials"}, "values": {"anisotropy_constant_MJ_per_m3": 0.011, "anisotropy_energy_meV_per_magnetic_atom": 0.0054, "easy_axis": "[−0.46 0 1]", "hard_axis": "[1 0 0.09]", "direction_is_clear_of_the_k_point_error": true, "orbital_moments_μB": {"spins along [−0.46 0 1]": {"Fe2": 0.001}, "spins along b": {"Fe2": 0.005}}}, "ground_state": {"method": "r²SCAN", "program": "dft", "energy_above_hull_meV_per_atom": 16, "magnetic_order": "antiferromagnetic", "kind_of_order_is_decided_in_this_method": false}, "notes_on_the_results": {"notes": ["In the calculated order, spins are parallel out to 4.89 Å, and opposed in all of the Fe2–Fe2 pairs at 5.59 Å and in none at 5.62 Å. An element's sites are numbered as they come in the structure. The real crystal's pattern can be another.", "Spin–orbit coupling is added to the collinear state by second variation. In r²SCAN the spin moments within atomic spheres are Fe2 ±0.61 μB.", "The easiest direction is [−0.46 0 1]. Spins along b cost 0.0054 meV per magnetic atom more, and along [1 0 0.09], the hardest, 0.0255. The barrier between the first two is K = 0.0111 MJ/m³.", "In meV per magnetic atom, the energy along b less that along [−0.46 0 1] is made of +0.0092 from spin–orbit coupling in second variation with smearing, +0.0000 from removing the smearing and −0.0038 from the dipolar fields between the atoms (without a sample's shape). Half the change in each element's spin–orbit energy is Fe +0.0103, Ni −0.0007, P −0.0005. That splits what two elements cause together equally between them, and would add up to the first part if second order were exact.", "Orbital moments are means over a site's atoms, projected on orthogonalised (Löwdin) atomic orbitals, in second variation, and positive where parallel to the atom's spin.", "The dipolar part is summed over the spin density of the run without spin–orbit coupling. It leaves out each atom's field on itself, taking an atom to be all the points that lie nearest to it. With touching spheres as the atoms, it would be −0.0040 meV per magnetic atom, in place of −0.0038.", "In its projected form, r²SCAN sees the spin density only along the direction that is being tested, so a tilt of the spins away from that direction has no exchange field.", "The finest k-mesh has 2,048 points. The directions' energies are summed on it by tetrahedra, which have no smearing but converge more slowly with the k-mesh. The density, the spin and orbital moments and the elements' shares have a Gaussian smearing of 0.1 eV. The PAW data and the cutoff, of 561 eV, are the defaults of the DFT code.", "The remaining notes are on the crystal's structure and ground state.", "The magnetic order is undecided, since the lowest states are too close to rank with confidence."]}, "run_times": {"this_property": ["r²SCAN single point (12 atoms, 256 k-points, spin-polarised): 96 s on 4 vCPUs (Intel Xeon).", "NumPy and SciPy, dipolar sum over the spin density: 11 s on 4 vCPUs (Intel Xeon).", "r²SCAN single point with force-theorem magnetic anisotropy, continued from the converged state, 2 runs (12 atoms, 256 k-points, spin-polarised): 4.0 min and 16 min (2,048-point k-mesh for the non-self-consistent bands) on 4 vCPUs (Intel Xeon).", "Together these used 87 vCPU-minutes."]}}